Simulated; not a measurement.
{"step": "CH3C(CH2)(CH3)NH2* → CH3C(CH2)2NH2* + H*", "face": "β-Mo₂N(001)", "about": "Part of a network of reactions for the thermal atomic layer deposition of Mo2N on itself. The slab was cut from the crystal at rev-vdW-DF2's lattice (a = 4.244, c = 7.987 Å), and is 10.3 Å thick, with its lowest 67% of atoms held and Mo and N outermost. In rev-vdW-DF2 it had the lowest surface energy of 12 endings with the film's own formula, of 8 low-index faces that aren't polar, each in its smallest cell. In rev-vdW-DF2's tests of this slab with Cl, CO and an adatom, a finer k-mesh than the energies' moved an energy of adsorption by up to 0.03 eV (1.3%), a wider cell (where the site was the same) by 0.01 eV (0.4%), and more held layers by 0.01 eV (0.6%), where the percentages are of those energies' mean size. In rev-vdW-DF2 3.5% of the bulk crystal's phonon modes are imaginary, down to 125i cm⁻¹, so it may distort, though this slab didn't. By that functional's static energies this ending would take up more N wherever the film is stable, so a lone fragment here binds to a face that would probably be partly covered. Vibrations are taken on a rigid slab, so by the reduced mass the stretch of a bond to one of its N, other than H's, can be a quarter or more too low. The film is taken to be this form of the crystal, though it may grow in another, or be amorphous.", "method": "Plane-wave PAW DFT in our DFT code. rev-vdW-DF2 made the structures and vibrations, from starts that learned potentials proposed, and r²SCAN+rVV10, optB88-vdW and RPBE are single points on those structures. optB88-vdW is close kin to rev-vdW-DF2, so their agreement shows little, and RPBE has no dispersion, so it binds large fragments too weakly. A star marks what is adsorbed. Each fragment is alone in its cell on a clean face, where a film that grows is crowded and rough. Energies are electronic, with no zero-point energy unless they say so. The slab is Mo72N36, with its lowest 72 atoms held, in a cell of 1.08 nm² by 27.5 Å, with a dipole correction. Its k-mesh is 2×2 shifted for structures and 3×3 shifted for energies, which are extrapolated from a Gaussian smearing of 0.2 eV. Each energy had a search for lower electronic states. rev-vdW-DF2's also tested for a magnet, and the other methods have spin only where it found one. Wavenumbers are with the slab held still, so by the reduced mass the stretch of a bond to one of its atoms is too low, by up to about half where that atom is much the lighter. Reactants and products are each at their lowest found, and apart, from runs that aren't among those timed here. Atoms count as bonded within 1.22 times the sum of their covalent radii plus 0.1 Å, and hollows of different stacking aren't told apart.", "search": "The learned potential PET-MAD began 18 scans and 40 guesses with the bonds half made, and refined the lowest, which it also tried at 24 other places. Another learned potential climbed from 32 copies of the lowest tops. DFT tried 3 of the lowest paths, and a lower one may exist. Moves between sites and conformers are taken to be faster than the step. One calculator jumped between all these structures, which is the likely cause of any warning on its trajectory's energy.", "known_errors": ["Against 15 barriers of small molecules on Ru, Rh, Ir and NiAl, derived from measurements (three are those of functionals that match molecular beams, one of them RPBE), the mean absolute error was 0.41 eV (46% of the mean size) in rev-vdW-DF2, 0.50 (55%) in r²SCAN+rVV10, 0.35 (39%) in optB88-vdW and 0.16 (18%) in RPBE. On average rev-vdW-DF2 put the 7 from the gas 0.56 eV (77%) too low, the 5 splittings on the surface 0.29 eV (31%) too low and the 3 recombinations 0.28 eV (22%) too high. In rev-vdW-DF2, 29 differences between them of over 0.2 eV (0.87 on average) were 58% off, and 86% had the right sign. So rev-vdW-DF2 missed our pass mark (0.2 eV and 25%, with differences under 50% off and 85% right in sign). RPBE met it. Trends between faces are barely tested. No measured case had a halogen, a precursor or a large ligand, or was on Mo or a silicide.", "A random 162 steps were searched again on PET-MAD alone, about three times as hard and from another seed. In rev-vdW-DF2 its top was over 0.1 eV lower (about 14% of a typical barrier) in 24, and that much higher in 11. Only 10 of the lower ones were converged saddles that lead to the products, and those were at most 0.5 eV lower.", "As a test of the program alone, VASP made r²SCAN+rVV10 single points on the same structures for 1099 steps of smaller fragments without spin. Its barriers differed from our DFT code's by a mean 0.004 eV (0.6% of their mean size), and by at most 0.03."], "outcome": "The top is a saddle that was converged on DFT's forces, with a negative curvature along its mode. DFT relaxations from its two sides gave the structures before and after it. Those could stop at 0.05 eV/Å, so either may be a shelf and no true minimum.", "top_above_the_reactants_eV": {"rev-vdW-DF2": 0.62, "r²SCAN+rVV10": 0.66, "optB88-vdW": 0.77, "RPBE": 0.97, "range": "0.35 eV, 46% of their mean size (0.15 eV without RPBE)"}, "reaction_energy_eV": {"rev-vdW-DF2": -0.38, "r²SCAN+rVV10": -0.34, "optB88-vdW": -0.25, "RPBE": 0.04, "range": "0.42 eV, 166% of their mean size (0.13 eV without RPBE)", "signs": "differ, but only by RPBE's"}, "rates": {"about": "By transition-state theory, at kT/h over the highest in free energy of the top and the two sides, with no tunnelling, diffusion or count of equivalent paths. Where two fragments meet, a constant is per site, and is to be multiplied by both coverages. The adsorbate's atoms vibrate harmonically on a rigid slab, with imaginary modes and those under 50 cm⁻¹ raised to that, which understates the entropy of what is loosely bound.", "°C": [200, 300, 400], "forward": {"rev-vdW-DF2_zero_point_change_to_the_top_eV": -0.2, "rev-vdW-DF2_prefactor_over_the_top_at_300_°C_per_s": "1.9e+12", "log10_rate_constant_per_s": {"rev-vdW-DF2": [7.8, 8.6, 9.2], "r²SCAN+rVV10": [7.3, 8.2, 8.9], "optB88-vdW": [6.2, 7.3, 8.1], "RPBE": [4.1, 5.5, 6.6], "range": [3.7, 3.1, 2.6], "range_without_RPBE": [1.6, 1.3, 1.1]}}, "backward": {"rev-vdW-DF2_zero_point_change_to_the_top_eV": 0.01, "rev-vdW-DF2_prefactor_over_the_top_at_300_°C_per_s": "9.8e+12", "log10_rate_constant_per_s": {"rev-vdW-DF2": [2.3, 4.2, 5.5], "r²SCAN+rVV10": [2.2, 4.1, 5.5], "optB88-vdW": [2.1, 4.0, 5.4], "RPBE": [3.1, 4.8, 6.1], "range": [1.0, 0.8, 0.7], "range_without_RPBE": [0.2, 0.2, 0.1]}}}, "in_rev-vdW-DF2": {"apart": {"CH3C(CH2)(CH3)NH2*": "C to 1 Mo; N to 1 Mo", "CH3C(CH2)2NH2*": "C to 2 Mo; H to 1 Mo; C to 1 Mo; N to 1 Mo", "H*": "H to 4 Mo"}, "along_the_path": {"before": {"eV_against_the_top_on_the_structures_mesh": -0.61, "parting_C9–H10_Å": 1.11, "bonded": "C to 1 Mo; N to 1 Mo"}, "top": {"eV_against_the_top_on_the_structures_mesh": 0.0, "parting_C9–H10_Å": 1.5, "bonded": "C to 1 Mo; C to 2 Mo; H to 2 Mo; N to 1 Mo"}, "after": {"eV_against_the_top_on_the_structures_mesh": -0.58, "parting_C9–H10_Å": 2.3, "bonded": "C to 1 Mo (×2); H to 4 Mo; N to 1 Mo"}}, "at_the_top": {"bonds_to_the_slab_Å": {"C1–Mo(s)": [2.23], "C9–Mo(s)": [2.44, 2.7], "H10–Mo(s)": [1.96, 2.07], "N13–Mo(s)": [2.24]}, "own_bonds_Å": {"C1–C4": 1.53, "C4–C5": 1.54, "C4–C9": 1.53, "C4–N13": 1.51}, "bader_charge_e": -0.7, "bader_charges_e": {"C1": -0.29, "C4": 0.31, "C5": 0.02, "C9": -0.28, "N13": -0.99}, "work_function_eV": {"clean": 4.15, "with_it": 3.52}, "d_band_centre_of_the_bonded_atoms_when_clean_eV": -0.3, "largest_move_of_a_slab_atom_Å": 0.11, "wavenumbers_cm-1": "1058i 110 137 170 193 229 274 286 374 379 448 493 516 587 624 674 744 815 889 918 974 988 999 1051 1072 1088 1126 1175 1219 1273 1338 1356 1393 1433 1441 1558 2792 2827 2901 2923 2955 2986 3015 3312 3382", "structure_Å": "C1 0.00 0.00 2.02; H2 0.86 0.54 2.45; H3 -0.01 -1.00 2.49; C4 -1.28 0.75 2.41; C5 -1.42 0.90 3.93; H6 -1.40 -0.08 4.43; H7 -0.58 1.49 4.33; H8 -2.36 1.41 4.21; C9 -1.32 2.11 1.73; H10 -1.20 1.52 0.36; H11 -2.15 2.77 2.09; H12 -0.39 2.68 1.97; N13 -2.46 -0.05 1.90; H14 -3.34 0.36 2.26; H15 -2.40 -1.00 2.28; Mo(s) 0.31 -0.20 -0.18; Mo(s) 0.30 2.78 -0.32; Mo(s) -2.61 2.76 -0.24; Mo(s) -2.68 -0.21 -0.32"}}, "run_times": ["a search for a fragment's poses with the learned potential PET-MAD (123 atoms): 1,000 s on 16 vCPUs (AMD EPYC).", "a search for a step's saddles with the learned potential PET-MAD (123 atoms): 1,083 s on 16 vCPUs (AMD EPYC).", "rev-vdW-DF2 search for a saddle and its ends in our DFT code, with the learned potential PET-MAD choosing the steps, 2 runs (123 atoms): 694 to 1,079 s each on 16 vCPUs (AMD EPYC).", "rev-vdW-DF2 relaxation of a slab in our DFT code (108 atoms): 56 s on 16 vCPUs (AMD EPYC).", "rev-vdW-DF2 single point on a slab in our DFT code, with a search for lower electronic states, 3 runs (108 to 123 atoms): 31 to 1,487 s each on 16 vCPUs (AMD EPYC, Intel Xeon).", "r²SCAN+rVV10 single point on a slab in our DFT code, with a search for lower electronic states, 2 runs (108 to 123 atoms): 227 to 237 s each on 16 vCPUs (AMD EPYC, Intel Xeon).", "optB88-vdW single point on a slab in our DFT code, with a search for lower electronic states, 2 runs (108 to 123 atoms): 95 to 98 s each on 16 vCPUs (AMD EPYC, Intel Xeon).", "RPBE single point on a slab in our DFT code, with a search for lower electronic states, 2 runs (108 to 123 atoms): 122 to 132 s each on 16 vCPUs (Intel Xeon).", "searches for saddles and their ends with a learned potential, and not DFT (123 atoms): 38 s on one shared H100.", "rev-vdW-DF2 force constants of an adsorbate by finite differences in our DFT code, 3 runs (123 atoms): 1,421 to 1,886 s each on 16 vCPUs (AMD EPYC, Intel Xeon)."]}